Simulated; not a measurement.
{"formula": "Sr2CaGa", "space_group": "P4/mmm", "property": "plasma frequency and Fermi velocity", "method": {"name": "r²SCAN", "program": "The DFT code and BoltzTraP2 26.3.1", "known_error": "In our tests on 28 metals, its plasma frequencies missed the measured ones by 13% in the median and were mostly too high, most of all in the magnets Fe and FeSn, at 1.7 and 2.6 times the measured."}, "notes": ["BoltzTraP2 interpolated the bands from 140 irreducible k-points. The sums over the Fermi surface are at 300 K, without spin–orbit coupling. The plasma frequency is Drude's, unscreened. All electrons are taken to have one mean free path λ, which isn't calculated. Correlations that make electrons heavier are left out."], "structure": {"cell": {"a": 3.945, "c": 9.977}, "sites": [["Sr", "2g", 0, 0, 0.315], ["Ca", "1c", 0.5, 0.5, 0], ["Ga", "1d", 0.5, 0.5, 0.5]], "relaxed_in": "r²SCAN", "starting_structure": "a calculated one from the Alexandria database"}, "values": {"plasma_frequency_eV": 3.29, "rms_fermi_velocity_1e5_m_per_s": 4.48, "resistivity_times_mean_free_path_1e-16_ohm_m2": 23.0, "lowest_plasma_frequency_eV": 3.17, "highest_plasma_frequency_eV": 3.53, "resistivity_times_mean_free_path_along_best_axis_1e-16_ohm_m2": 20.1, "resistivity_times_mean_free_path_along_worst_axis_1e-16_ohm_m2": 24.8}, "ground_state": {"method": "r²SCAN", "program": "dft", "energy_above_hull_meV_per_atom": 66, "magnetic_order": "none"}, "notes_on_the_results": {"notes": ["The plasma frequency is 3.17 eV in the ab plane and 3.53 along c, with a root mean square of 3.29. On their own k-mesh, these sums have 0.80 states per eV and atom at the Fermi level.", "The resistivity times λ is 24.8 × 10⁻¹⁶ Ω m² in the ab plane and 20.1 along c, with a harmonic mean of 23.0."]}, "run_times": {"this_property": ["r²SCAN single point with band energies, 3 runs (4 atoms, 294 k-points): from 7 s (bands at 60 k-points) to 16 s (bands at 320 k-points) on 4 vCPUs (AMD EPYC), summing to 31 s.", "BoltzTraP2, band interpolation and Boltzmann transport, 2 runs (4 atoms, 4 bands): 6 s (60 irreducible k-points) and 6 s (140 irreducible k-points) on 4 vCPUs (AMD EPYC).", "Together these used 2.9 vCPU-minutes."]}}